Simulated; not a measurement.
{"formula": "Mg3Ru2RhSn3", "space_group": "P-62m", "property": "relaxed structure and formation energy", "method": {"name": "r²SCAN", "program": "dft", "known_error": "On alloys and other crystals with few anions or none in our tests, it missed measured formation enthalpies by 0.05 eV per atom and volumes by 1.5% on average. Its competing phases and elements may have used any of our builds. Put on one zero, their energies agreed within 0.13 meV per atom in nine of ten, but about one magnetic run in fifty ended in another state."}, "notes": ["A learned potential took the relaxation's first steps, and DFT finished it. No distortion of lower symmetry was looked for, except any that an order of spins or orbitals brings, so the crystal may be unstable against one.", "The values with spin–orbit coupling rest on a further run, with no atom moved. All the others leave it out.", "The hull is built from a list of measured and predicted phases of these elements, in the same method. Most of those were relaxed by a learned potential and then loosely by DFT, which in a few left the potential's cell as it was.", "In our tests the cohesive energies of 22 transition metals missed by 0.4 eV per atom on average, and a compound carries its elements' errors in proportion.", "The states at the Fermi level are averaged over about 0.1 eV.", "Our list of phases has no other structure of this formula, so none was compared.", "r²SCAN puts grey tin, the reference for Sn, about 0.1 eV per atom too far below white tin, the metal (against the real difference in Mehl et al., arXiv:2010.07168). So a metal's formation energy can be about 0.1 eV too high for each Sn atom, as our fit to measured intermetallics also finds, with a wide scatter. That changes its energy above the hull only where elemental Sn is a competing phase."], "values": {"formation_energy_eV_per_atom": -0.216, "energy_above_hull_meV_per_atom": 105, "cohesive_energy_eV_per_atom": 3.88, "band_gap_eV": 0.0, "states_at_fermi_level_per_eV_per_atom": 0.48, "unenhanced_sommerfeld_coefficient_mJ_per_K2_per_mol_of_atoms": 1.12, "density_g_per_cm3": 7.75, "volume_Å3_per_atom": 17.47, "magnetic_order": "none", "formation_energy_with_spin_orbit_eV_per_atom": -0.213, "band_gap_with_spin_orbit_eV": 0.0, "states_at_fermi_level_with_spin_orbit_per_eV_per_atom": 0.48, "dimensions_of_bonding": 3, "is_polar": false, "nearest_neighbours_Å": {"Mg–Rh": 2.61, "Mg–Ru": 2.74, "Rh–Sn": 2.84}, "neighbours": {"Mg": "2 Rh at 2.61 Å, 2 Ru at 2.74 Å, 6 Sn (4 at 3.01 and 2 at 3.06 Å) and 2 Mg at 3.26 Å", "Ru": "3 Mg at 2.74 Å, 6 Sn at 2.85 Å and 2 Ru at 3.26 Å", "Rh": "6 Mg at 2.61 Å and 3 Sn at 2.84 Å", "Sn": "1 Rh at 2.84 Å, 4 Ru at 2.85 Å, 6 Mg (4 at 3.01 and 2 at 3.06 Å) and 2 Sn at 3.26 Å"}, "shortest_distances_of_other_pairs_Å": {"Rh–Rh": 3.26}, "lowest_mixture_of_other_formulas": [{"formula": "MgRuSn", "space_group": "P4/nmm", "share_of_atoms": 0.455, "formation_energy_eV_per_atom": -0.215, "structure_is_from": "OQMD"}, {"formula": "Mg2RhSn", "space_group": "P6_3/mmc", "share_of_atoms": 0.283, "formation_energy_eV_per_atom": -0.479, "structure_is_from": "OQMD"}, {"formula": "MgRuRhSn", "space_group": "F-43m", "share_of_atoms": 0.162, "formation_energy_eV_per_atom": -0.438, "structure_is_from": "Alexandria"}, {"formula": "Ru3Sn7", "space_group": "Im-3m", "share_of_atoms": 0.101, "formation_energy_eV_per_atom": -0.166, "structure_is_from": "the Materials Project"}], "energy_above_that_mixture_meV_per_atom": 105}, "structure": {"cell": {"a": 7.465, "c": 3.258}, "sites": [["Mg", "3f", 0.2728, 0, 0], ["Ru", "2c", "1/3", "2/3", 0], ["Rh", "1b", 0, 0, 0.5], ["Sn", "3g", 0.6202, 0, 0.5]], "relaxed_in": "r²SCAN", "before_relaxation": {"source": "a calculated one from the Alexandria database", "space_group": "P-62m", "cell": {"a": 7.533, "c": 3.276}, "sites": [["Mg", "3f", 0.2741, 0, 0], ["Ru", "2c", "1/3", "2/3", 0], ["Rh", "1b", 0, 0, 0.5], ["Sn", "3g", 0.6202, 0, 0.5]]}}, "notes_on_the_results": {"notes": ["The formation energy is relative to hcp Mg, hcp Ru, fcc Rh and grey Sn.", "No lower state came from starting with parallel or opposed spins."]}, "run_times": {"relaxation_and_ground_state": ["The learned potential PET-MAD, first guess at the structure, which DFT may not use (9 atoms): 9 s on 4 vCPUs (AMD EPYC).", "r²SCAN single point, 11 runs: from 9 s (9 atoms, 275 k-points, light settings) to 36 s (18 atoms, 150 k-points, spin-polarised, light settings) on 4 vCPUs (AMD EPYC), summing to 3.3 min.", "r²SCAN single point (18 atoms, 198 k-points, spin-polarised, light settings): 27 s on 16 vCPUs (AMD EPYC).", "r²SCAN relaxation (9 atoms, 300 k-points, 5 steps): 21 s on 4 vCPUs (AMD EPYC).", "r²SCAN single point with band energies (9 atoms, 324 k-points, bands at 144 k-points): 14 s on 16 vCPUs (AMD EPYC).", "r²SCAN single point with density of states (9 atoms, 144 k-points, 1,152-point k-mesh for the density of states): 21 s on 4 vCPUs (AMD EPYC).", "r²SCAN+SOC single point with density of states (9 atoms, 144 k-points, 1,152-point k-mesh for the density of states): 21 s on 16 vCPUs (AMD EPYC).", "Together these used 33 vCPU-minutes."]}}